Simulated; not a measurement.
{"formula": "Cs2PtHg", "space_group": "P-3m1", "property": "optical response and colour of a metal", "method": {"name": "r²SCAN", "program": "dft", "known_error": "In our tests on 21 metals, its reflectance near 633 nm missed the measured one by 4 percentage points in the median, but by 19 to 28 in copper, TiN and AuAl₂, and in an earlier test by 38 in VN."}, "notes": ["The spectrum is that of independent particles, without local fields or spin–orbit coupling. The free electrons' damping isn't calculated, but taken as 0.1 eV. The transitions between bands are smeared by 0.1 eV, and their lifetimes, which would smooth peaks and dips, are left out.", "A reflectance is a flat surface's at normal incidence, and the colour is that of its mirror reflection in daylight. They and ε are means over polarisations. The film is free-standing and has that mean ε, and the sunlight is AM1.5G. The sphere is far smaller than the wavelength, and a value for a range is a mean over photon energy. The dip is the lowest clear local minimum from 390 to 750 nm, and its place is only rough.", "The lowest plasmon is taken as the first energy at which ε₁ rises through zero with an ε₂ under 2, or under 5 if that zero is sharp. The strongest peak of energy loss can lie far higher."], "caution": "Some of these results are doubtful; see the notes after them.", "values": {"unscreened_plasma_energy_of_free_electrons_eV": 2.92, "least_unscreened_plasma_energy_over_polarisations_eV": 1.38, "polarisation_of_plasmon_and_onset": "along c", "lowest_plasmon_eV": 5.45, "interband_onset_eV": null, "reflectance_percent": {"450 nm": 28, "550 nm": 27, "633 nm": 28, "650 nm": 28}, "permittivity_at_633_nm": {"ε1": 2.5, "ε2": 3.2}, "dip_in_reflectance": {"wavelength_nm": 500, "reflectance_percent": 24}, "interband_ε2": {"0.5 eV": 20, "0.75 eV": 6.5, "1 eV": 6.3, "1.25 eV": 4.8, "1.5 eV": 1.3, "2 eV": 3.4, "3 eV": 3.4, "5 eV": 3.5}, "colour_CIELAB": {"L*": 58, "a*": 4, "b*": -2, "C*": 5}, "sunlight_absorbed_by_an_opaque_piece_percent": 62, "daylight_through_a_10_nm_film_percent": 67, "width_of_hyperbolic_range_eV": 0.52, "absorption_of_a_small_sphere_in_water_um2_per_um3": {"400 to 700 nm": 21, "700 to 1350 nm": 9.4}, "mean_interband_ε2_from_800_to_2500_nm": 6.2}, "structure": {"cell": {"a": 5.965, "c": 5.315}, "sites": [["Cs", "2d", "1/3", "2/3", 0.1904], ["Pt", "1a", 0, 0, 0], ["Hg", "1b", 0, 0, 0.5]], "relaxed_in": "r²SCAN", "starting_structure": "a calculated one from the Alexandria database"}, "ground_state": {"method": "r²SCAN", "program": "dft", "energy_above_hull_meV_per_atom": 0, "magnetic_order": "none"}, "notes_on_the_results": {"notes": ["The free electrons' plasma energy is 2.92 eV (1.4 across c and 4.7 along c). The plasmon is given for light polarised along c, where the crystal conducts best. With the transitions between bands, the lowest plasmon lies at 5.45 eV, where that polarisation's ε₁ rises through zero and ε₂, with the free electrons' part, is 1.2. By axis, the lowest plasmons are: 7.17 eV (a zero at 0.47 eV is too damped) across c and 5.45 eV along c.", "Up to 8 eV, the mean ε₂ of the transitions between bands has local peaks of 4.4 at 2.7 eV and 4.1 at 5.9 eV. For light polarised along c, the ε₂ of the transitions between bands is already over 1 at 0.3 eV, the lowest energy that is looked at, so no onset is given. But it falls under 1 higher up. Counting only energies below 5 eV, it stays there longest from 1.31 eV, and that stretch ends at 1.66 eV. A clear window, in which it stays under 1 just above the plasmon, is looked for only where the plasmon lies under 5 eV.", "At 633 nm, by axis, ε is 5.1 + 2.4i across c and −2.8 + 4.8i along c. Depending on the polarisation, it reflects 18% across c and 47% along c, a contrast of 29 points.", "Between 0.5 and 5 eV, a small sphere of it in water absorbs with its most prominent peak at 3.60 eV, where its cross-section for each volume is 61 μm² per μm³ and ε is −2.7 + 2.3i for the polarisation that absorbs most. The sphere's plasmon needs ε₁ near −3.5 and a small ε₂.", "From 3.41 eV to 3.93 eV the crystal is hyperbolic: ε₁ is negative for one polarisation and positive for another, and in both larger in size than ε₂. The loss matters least at 3.60 eV, where ε is 3.8 + 2.7i across c and −2.7 + 2.3i along c. Its lower end is set by the negative ε₁, and just beyond it ε is −3.0 + 3.0i along c. Its upper end is set by the negative ε₁, and just beyond it ε is −1.8 + 1.8i along c. The next widest such range is from 2.95 to 3.39 eV.", "Its free electrons move almost only along one direction. Such a metal often opens a gap by a Peierls distortion, which needs a larger cell or less symmetry than the relaxation allows.", "The remaining notes are on the crystal's structure and ground state.", "Spin–orbit coupling takes the ground state's density of states at the Fermi level from 0.35 to 0.27 per eV per atom."]}, "run_times": {"this_property": ["r²SCAN single point with independent-particle optics (4 atoms, 486 k-points, 78 bands, k·p interpolation between the k-points): 24 s on 4 vCPUs (AMD EPYC)."]}}